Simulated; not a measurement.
{"formula": "Zr6RhAu", "space_group": "Pm-3", "property": "Bader charges", "method": {"name": "r²SCAN, with Bader's analysis of the density", "program": "our DFT code", "known_error": "In our tests on over 100 crystals, our DFT code's and VASP's mean charges of an element differed by 0.01 e in the median, and by about 0.3 e at most, in perchlorates, where our DFT code's match a calculation with all the electrons."}, "notes": ["A Bader charge is not an oxidation state: in a salt it's usually smaller, and in an alloy it also counts how the atoms share the space.", "Our own script averages the atoms' charges, and gives any maximum of the density on a bond between two like atoms of a non-metal or metalloid to those atoms.", "Electrons between the atoms, as in an electride, count as an atom's unless the density has a maximum there.", "The values leave out spin–orbit coupling."], "structure": {"cell": {"a": 5.467}, "sites": [["Zr", "6f", 0.2472, 0, 0.5], ["Rh", "1a", 0, 0, 0], ["Au", "1b", 0.5, 0.5, 0.5]], "relaxed_in": "r²SCAN", "starting_structure": "a calculated one from the Alexandria database"}, "values": {"mean_charges_e": {"Zr": 0.77, "Rh": -2.31, "Au": -2.33}, "mean_basin_volumes_Å3": {"Zr": 17.7, "Rh": 28.1, "Au": 29.1}}, "ground_state": {"method": "r²SCAN", "program": "our DFT code", "energy_above_hull_meV_per_atom": 66, "magnetic_order": "none"}, "run_times": {"this_property": ["Our DFT code, r²SCAN single point with Bader charges (8 atoms, 9×9×9 k-mesh): 17 s on 4 vCPUs (AMD EPYC)."]}}